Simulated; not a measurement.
{"material": "an amorphous solid of 30.0% CaO, 10.0% Al₂O₃, 60.0% SiO₂ by moles", "nominal_atomic_percent": {"Al": 6.9, "Ca": 10.34, "O": 62.07, "Si": 20.69}, "how_its_cells_were_made": "The learned potential PET-MAD-S 1.6 cooled 6 melts of about 100 atoms (starting temperature 3700 to 4500 K) at 82 to 98 K/ps, with its pressure corrected to DFT's, to 45% of their starting temperature, and then to 300 K in a few ps. VASP, in r²SCAN+rVV10 without spin, then relaxed each glass's atoms and volume at 0 K. Springs kept the hot anions from pairing. So fast a quench leaves more disorder than a real glass has, and the composition may really crystallise or unmix.", "cell": "Number 3 of 6. One cell's values scatter about the glass's.", "atoms_in_the_cell": {"Al": 6, "Ca": 11, "O": 62, "Si": 21}, "structure": {"method": "A learned potential's quench, last relaxed in r²SCAN+rVV10 by our DFT code.", "cubic_cell_side_angstrom": 10.891, "positions_angstrom": {"Al": [[8.15, 1.42, 2.36], [9.8, 6.25, 4.97], [6.16, 8.99, 0.33], [6.73, 9.96, 3.28], [9.81, 9.52, 2.54], [2.75, 1.41, 3.82]], "Ca": [[5.84, 0.17, 8.14], [9.86, 1.08, 8.01], [2.39, 2.62, 7.85], [7.73, 6.87, 2.35], [1.54, 4.25, 4.83], [7.31, 4.02, 0.82], [6.71, 3.93, 8.07], [2.81, 9.55, 2.3], [9.96, 5.49, 8.26], [4.67, 5.82, 10.38], [1.63, 3.78, 0.68]], "O": [[6.97, 8.18, 7.47], [8.8, 8.36, 9.36], [4.22, 9.5, 8.84], [7.65, 3.13, 2.88], [6.3, 0.73, 2.55], [0.35, 10.6, 2.58], [10.64, 4.36, 10.37], [9.82, 1.99, 2.35], [7.76, 1.75, 0.62], [2.2, 10.89, 4.59], [4.96, 9.58, 3.65], [3.09, 3.28, 10.03], [2.98, 8.41, 4.81], [0.81, 1.35, 0.62], [3.63, 0.8, 2.44], [0.52, 6.17, 4.16], [2.61, 10.66, 10.65], [8.47, 10.62, 2.97], [5.76, 3.79, 10.14], [5.08, 9.51, 6.53], [5.01, 2.97, 2.57], [3.67, 2.56, 4.79], [5.55, 7.42, 5.16], [6.35, 7.64, 10.06], [8.67, 5.83, 0.62], [2.1, 5.9, 8.85], [9.76, 7.77, 3.22], [4.7, 5.29, 8.2], [9.79, 9.92, 7.34], [9.52, 7.38, 6.27], [8.69, 2.97, 5.24], [4.9, 1.6, 0.31], [0.32, 9.78, 10.1], [7.45, 1.53, 8.83], [9.13, 0.07, 10.06], [4.0, 4.93, 3.8], [4.4, 9.01, 0.53], [5.82, 5.62, 1.79], [1.42, 2.25, 3.02], [0.16, 5.72, 1.71], [1.04, 1.18, 8.92], [4.1, 7.29, 2.86], [3.25, 5.33, 1.24], [6.18, 3.78, 4.9], [0.56, 7.81, 7.91], [2.42, 8.08, 10.0], [7.25, 9.4, 4.97], [0.33, 2.49, 6.3], [9.14, 3.41, 7.74], [0.52, 8.97, 5.49], [4.64, 1.97, 8.49], [6.79, 8.79, 1.92], [7.8, 5.94, 8.59], [8.33, 5.41, 4.22], [6.61, 10.44, 10.32], [9.41, 8.97, 0.93], [0.01, 6.87, 10.21], [10.36, 4.89, 6.01], [2.63, 4.72, 6.64], [1.29, 8.07, 2.21], [3.5, 7.38, 7.28], [2.52, 9.83, 6.96]], "Si": [[1.12, 0.33, 10.26], [3.4, 9.33, 10.23], [4.3, 5.75, 2.37], [7.67, 0.79, 10.24], [4.99, 1.47, 1.92], [3.29, 5.77, 7.65], [10.23, 5.67, 0.3], [9.63, 9.41, 10.31], [4.46, 8.15, 4.17], [1.26, 7.25, 9.25], [6.39, 8.57, 6.01], [7.75, 3.87, 4.28], [3.8, 8.93, 7.36], [9.88, 3.38, 6.31], [7.49, 7.48, 8.88], [10.45, 8.61, 6.79], [4.58, 2.67, 9.97], [2.0, 9.56, 5.43], [0.32, 6.99, 2.77], [0.32, 1.28, 2.21], [4.77, 3.53, 4.08]]}}, "density": {"method": "The volume that VASP's r²SCAN+rVV10 gave after the learned potential's quench.", "known_error": "It was 4% from the measured density (root mean square) in 45 oxide glasses and dense films.", "g_per_cm3": 2.81}, "thermal_conductivity": {"method": "Calculated by the harmonic theory of Allen and Feldman, in r²SCAN+rVV10 without spin, by our plane-wave PAW DFT code. That relaxed the cell's atoms again at its volume, to 0.003 eV/Å, and found its force constants by perturbation theory, at 500 eV and Γ. They were interpolated to 4×4×4 wavevectors, with the long-ranged forces of the Born charges. A mode's diffusivity sums its couplings to the others by the heat flux, and we gave that sum's delta function a Gaussian's standard deviation of 1.4 meV, which is four spacings of the lower half of the modes. The modes have Bose–Einstein statistics, and the structure is frozen at every temperature. Anharmonicity, the long free paths of sound waves, any electrons' heat and a film's interfaces are left out.", "known_error": "It usually reads low, and it failed its check on films. For about 55 bulk oxide glasses at room temperature, it gave a median 0.8 of the measured value, and 0.65 to 1.1 for eight in ten. About a quarter of those were measured as diffusivities, which we multiplied by our own heat capacities. For 19 oxide and nitride films the median was 0.8 too, but that range was 0.5 to 1.6, and it predicted the changes between one laboratory's films no better than assuming none. In–Zn and In–Ga–Zn oxides read 0.45 to 0.75, and no oxide of Hf or Zr could be checked. Other temperatures are nearly unchecked, and the cold values can be much lower still, as Si₃N₄'s was at 100 K.", "at_300_k_w_per_m_k": 0.865, "along_x_y_and_z_at_300_k_w_per_m_k": [0.941, 0.789, 0.866], "by_temperature_w_per_m_k": {"100 K": 0.437, "150 K": 0.609, "200 K": 0.725, "250 K": 0.806, "300 K": 0.865, "400 K": 0.944, "500 K": 0.993, "600 K": 1.02}}, "dielectric_response": {"method": "Perturbation theory in r²SCAN+rVV10 by our DFT code, on a shifted 2×2×2 mesh, with the ions' part from the harmonic modes at Γ. One soft mode can dominate that part in a cell.", "known_error": "These weren't themselves checked against measurements. In 356 oxide cells both constants were a median 2% above those of a method in VASP, whose static constant erred by about 25% against measured oxides. That one was 1.6 to 1.8 times too high for five of nine films with much La or Zr, and only 0.4 to 0.6 of the four highest measured constants, those of Nb₂O₅, SrTa₂O₆, LaLuO₃ and a bismuth borate.", "electronic_dielectric_constant": 2.62, "static_dielectric_constant": 7.63, "mean_born_charges_e": {"Al": 2.77, "Ca": 2.37, "O": -1.75, "Si": 3.13}}, "run_times": ["r²SCAN+rVV10 relaxation, perturbation theory with a field and Allen–Feldman sums in our DFT code (100 atoms): 397 s on 16 vCPUs (AMD EPYC)."]}